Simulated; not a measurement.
{"formula": "Mo3Se4", "space_group": "R-3", "property": "electron–phonon coupling and superconductivity", "method": {"name": "An attempt at harmonic phonons and their coupling to the electrons by linear response in r²SCAN, without spin–orbit coupling, and then at the isotropic Eliashberg equations, with an assumed μ* of 0.13, the conventional value (arXiv:cond-mat/9604124), which we take at the phonons' root mean square energy", "program": "dft"}, "notes": ["The DFT code relaxed the crystal again in r²SCAN, where its volume is the same. Linear response gave its harmonic phonons and their coupling to the electrons, on a mesh that stands for a supercell 11 Å wide. The electrons' smearing of 0.4 eV, with which the phonons were calculated, can hide a weak charge-density wave. For the sums over the Fermi surface, the phonons and their coupling were interpolated onto a much denser mesh."], "caution": "Some of these results are doubtful; see the notes after them.", "values": {"electron_phonon_coupling_lambda": null, "superconducting_temperature_K": null}, "structure": {"cell": {"a": 9.731, "c": 11.362}, "sites": [["Mo", "18f", 0.0148, 0.164, 0.3993], ["Se", "6c", 0, 0, 0.2208], ["Se", "18f", 0.0118, 0.3751, 0.25]], "relaxed_in": "r²SCAN", "starting_structure": "a measured one from the Crystallography Open Database"}, "ground_state": {"method": "r²SCAN", "program": "dft", "energy_above_hull_meV_per_atom": 38, "magnetic_order": "none"}, "notes_on_the_results": {"notes": ["No value is given. It is a semimetal or a poor metal, with a plasma energy of 0.8 eV in r²SCAN, whose few carriers depend too much on the functional and the mesh.", "λ isn't converged: on half as many points along each axis of the mesh for the Fermi surface, it differs by 27%. The run's numbers follow all the same. They may be far off.", "Coupling: λ = 0.45, with 0.25 states per eV per atom at r²SCAN's Fermi level. The density of states is averaged over much less than 0.1 eV, and a mean over that range differs from it. The phonons that couple have a logarithmic mean of 11.4 meV and a root mean square of 14.5 meV, so λ⟨ω²⟩ = 94 meV². That product goes inversely as the mass of the atoms that move, so it weighs light atoms most, and compares the strength of scattering only between crystals of like masses. The highest phonon is 37.0 meV.", "Phonons under 11.3 meV give half of λ. By wavevector, the 29% of the zone that couples most strongly gives half. The three lowest of the 42 branches give 19%. By the atoms that move, Mo gives 0.16 and Se gives 0.29.", "Transition: the isotropic Eliashberg equations give 0.45 K with an assumed repulsion of μ* = 0.13 at the phonons' root mean square energy, 0.89 K with 0.10 and 0.19 K with 0.16. McMillan's formula gives 0.53 K, and Allen and Dynes's 0.54 K.", "The anisotropic equations, which let the gap vary over the Fermi surface as it can in a clean crystal, and follow the density of states away from the Fermi level, give 0.74 K. At a quarter of that temperature, the middle 90% of the states at the Fermi level have gaps of 0.081 to 0.129 meV, a spread of 44% of their mean. With a transition under 1 K, that spread is unsure, and isn't among the values.", "The coupling makes the electrons 1 + λ = 1.45 times as heavy, and with that their heat capacity over the temperature is γ = 6.05 mJ/(mol K²) per formula unit. The bands alone give a plasma energy of E = 0.8 eV and a Fermi speed of v = 0.15 × 10⁶ m/s, in the mean over directions. Without defects, the London penetration depth is then ħc√(1 + λ)/E = 284 nm. Mitrović's fit gives a superconducting gap of Δ = 0.0683 meV for the isotropic transition, and so a coherence length of ħv/(πΔ(1 + λ)) = 324 nm.", "With an eighth of the points on the mesh for the Fermi surface, λ comes out 27% higher, and the transition 1.1 K higher. The density of states on the mesh for the Fermi surface is 17% below the converged one, so λ is probably about as much too low. The figure that is given for the states at the Fermi level is the converged one, and not the mesh's. The phonons' own mesh wasn't refined. At q = (0, 1, 0.5) and q = (0.5, 0, 0.5) in the reciprocal axes of the cell that is given, where a distortion would double the primitive cell, the phonons are merely interpolated, so an instability there could be missed.", "The remaining notes are on the crystal's structure and ground state.", "Its volume ends 5% larger than in the measured structure from which it began, which is beyond the usual error."], "on_the_method": {"known_error": "In our tests on 39 superconductors it gave 0.3 to 5.5 times the measured transition temperature, and typically 1.3 times, on 20 its λ was typically 1.5 times the value inferred from experiment, and a few metals that hardly superconduct, or don't, got transitions of up to 12 K. Those runs had passed the checks that this one failed."}}, "run_times": {"this_property": ["r²SCAN single point (14 atoms, 32 k-points): 17 s on 4 vCPUs (Intel Xeon).", "r²SCAN single point (14 atoms, 275 k-points): 10 s on 16 vCPUs (AMD EPYC).", "r²SCAN relaxation (14 atoms, 128 k-points, 4 steps): 8 s on 16 vCPUs (AMD EPYC).", "r²SCAN DFPT electron–phonon coupling with its ground state, Boltzmann resistivity and Eliashberg equations (14 atoms, 108 k-points, 4-point q-mesh, 2,048-point fine k- and q-mesh): 2.0 h on 60 vCPUs (Intel Xeon).", "Together these used 122 vCPU-hours."]}}